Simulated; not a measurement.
{"title": "The resistivity that dilute Cl adds to Al3Sc", "method": "Plane-wave PAW DFT in our DFT code, at 570 eV with a Fermi–Dirac smearing of 0.1 eV. In a small cell of 64 sites, r²SCAN relaxed each defect from one or more shaken starts with no symmetry, and the lowest end was searched for lower electronic and magnetic states in each functional but LAK, which is run without spin, and only where r²SCAN finds no moment. A moment that gains under 0.01 eV is dropped. That form, and up to two within 0.2 eV of it, were then relaxed with their symmetry held in a large cell of 216 sites at the crystal's own lattice, which chose between them. The resistivity is that of a lone defect in the infinite metal, to all orders in the large cell's self-consistent potential (on 3×3×3 k-points), and is averaged over its equivalent sites and orientations. One at.% is one defect for each 100 of the crystal's atoms. PBEsol, RPBE and LAK take the same structure, scaled to their own volume of the crystal. It's the cold, dilute limit, with no phonons, clusters or Kondo effect, and with no spin–orbit coupling unless that is named.", "our tests": "In our r²SCAN tests on about ten symmetric defects in six good metals, a denser mesh or a smearing of 0.04 eV changed the resistivity by at most 2%, and a cell of half the size by at most 4% (or 5% for one very weak scatterer). On 28 impurities' places, about twice as many fresh starts of the same kinds found nothing lower by more than about 0.01 eV, but other kinds of start often did. The functionals' spread is no bound on the error. Every guest between the sites also had a separate search, which began with it in a host atom's place. That found a lower form for about one in twelve, all in compounds, and their records give that form or tell of it. About half of all the guests between the sites also had a wider search in VASP, which led to a form lower than ours for about 4% of them, so some of the rest probably have one too. Where H, B, C, N, O, F, P, S, Cl or Ar stands for a host atom, it was also searched from farther off that site. That found a lower form or pair at about one site in five, as their records say. Other guests had that search only in a few roomy hosts. About 600 of the searched sites also had a wider search in VASP, which led to a still lower form or pair at about 4% of them, so some of the rest probably have one too.", "lab check": "This method passed its lab check on elemental metals. The main method differed from the measured residual resistivities of 67 solutes and vacancies, in 12 elemental metals, by 30% on average, where our limit for passing is 35%. The 6 vacancies were off by a factor of 1.6 on average (5 too high), and the 12 solutes in cobalt by a factor of 1.6 on average (11 too low). The worst was a magnetic solute, too low by a factor of 4.9 in r²SCAN, but within a quarter in three other functionals. The main method differed from 6 less certain values, among them Ru's only two, by a factor of 2.3 on average. We found no measurement for Rh, Ir or a compound.", "host": {"formula": "Al3Sc", "structure": "L12", "space group": "Pm-3m (221)", "a, b and c in r²SCAN, Å": [4.087, 4.087, 4.087]}, "defects": [{"defect": "Cl begun between the sites, with a host atom displaced", "the added resistivity in the dilute limit, in µΩ·cm per at.%, as a mean over directions": {"r²SCAN": 23.8, "PBEsol": 23.6, "RPBE": 23.6, "LAK": 24.0}, "the methods' range, as % of their mean": 2, "that resistivity from the small cell, in r²SCAN": {"relaxed": 24.0}, "the relaxed defect, in r²SCAN": {"nearest atoms' distances from it, Å (and those of their sites in the perfect crystal)": ["1 Al at 2.23 (1.19)", "1 Al at 2.27 (1.73)", "2 Sc at 2.62 (2.64)", "2 Al at 2.66 (2.41)"], "largest move of a host atom, Å": 1.11, "swelling of the crystal at a fixed number of sites, Å³, from the stress": 30.7}, "search": {"starts": 8, "of which ended in this form": 1, "next lowest ends, in r²SCAN": [{"eV higher, in the large cell": 0.05, "nearest atoms": {"Al": 3, "Sc": 1}, "shortest distance, Å": 2.23}, {"eV higher, in the small cell": 0.34, "nearest atoms": {"Al": 2, "Sc": 2}, "shortest distance, Å": 2.13}]}, "doubts": ["Some of these results are doubtful; see the notes after them."], "notes_on_the_results": {"doubts": ["A host atom has moved 1.11 Å from its site, so the name says only how the defect began, and the method is less reliable for it.", "Its r²SCAN energy of formation is about 0.3 eV lower than in the small cell, and so may not have converged."]}}, {"defect": "Cl on the Sc site", "the added resistivity in the dilute limit, in µΩ·cm per at.%, as a mean over directions": {"r²SCAN": 11.2, "PBEsol": 10.7, "RPBE": 10.9, "LAK": 11.9}, "the methods' range, as % of their mean": 11, "that resistivity from the small cell, in r²SCAN": {"relaxed": 11.6, "with the host's atoms left on their sites": 12.3}, "the relaxed defect, in r²SCAN": {"nearest atoms' distances from it, Å (and those of their sites in the perfect crystal)": ["12 Al at 2.86 (2.89)"], "largest move of a host atom, Å": 0.03, "swelling of the crystal at a fixed number of sites, Å³, from the stress": 5.8, "Bader charge, e": -1.07, "host atoms' median Bader charges, e": {"Sc": 1.26, "Al": -0.43}}, "search": {"starts": 2, "of which ended in this form": 2}}, {"defect": "Cl on the Al site", "the added resistivity in the dilute limit, in µΩ·cm per at.%, as a mean over directions": {"r²SCAN": 24.1, "PBEsol": 23.7, "RPBE": 24.1, "LAK": 24.5}, "the methods' range, as % of their mean": 3, "that resistivity from the small cell, in r²SCAN": {"relaxed": 24.1, "with the host's atoms left on their sites": 23.7}, "the relaxed defect, in r²SCAN": {"nearest atoms' distances from it, Å (and those of their sites in the perfect crystal)": ["4 Al at 2.82 (2.64)", "4 Sc at 2.85 (2.91)", "4 Al at 3.24 (3.16)"], "largest move of a host atom, Å": 0.17, "distance from the site's middle, Å": 0.36, "swelling of the crystal at a fixed number of sites, Å³, from the stress": 9.0, "Bader charge, e": -0.99, "host atoms' median Bader charges, e": {"Sc": 1.26, "Al": -0.42}}, "search": {"starts": 2, "of which ended in this form": 2}}], "where it sits": {"about": "Each place's energy over the lowest one's, in eV, with any host atom that it replaces returned to the crystal. Vibrations are left out, and this doesn't say how much dissolves. The energies depend on the host's chemical potentials, and are given at the two outer bounds, where one of its own point defects costs nothing. A compound that forms a second phase first can stop an eV or more short of either. A functional is left out if those defects lack it, or if in it they would form by themselves. A place that is lowest at both bounds is lowest at any composition, and otherwise these don't settle it.", "at the bound that is rich in Al": {"begun between the sites, with a host atom displaced": {"r²SCAN": 2.5, "PBEsol": 2.83, "RPBE": 2.48}, "on the Sc site": {"r²SCAN": 0.0, "PBEsol": 0.0, "RPBE": 0.0}, "on the Al site": {"r²SCAN": 0.77, "PBEsol": 1.08, "RPBE": 0.8}}, "at the bound that is rich in Sc": {"begun between the sites, with a host atom displaced": {"r²SCAN": 2.59, "PBEsol": 2.59, "RPBE": 2.42}, "on the Sc site": {"r²SCAN": 2.69, "PBEsol": 2.29, "RPBE": 2.17}, "on the Al site": {"r²SCAN": 0.0, "PBEsol": 0.0, "RPBE": 0.0}}, "halfway between those": {"begun between the sites, with a host atom displaced": {"r²SCAN": 2.16, "PBEsol": 2.16, "RPBE": 2.05}, "on the Sc site": {"r²SCAN": 0.96, "PBEsol": 0.61, "RPBE": 0.69}, "on the Al site": {"r²SCAN": 0.0, "PBEsol": 0.0, "RPBE": 0.0}}}, "series": ["The resistivity of Cl between the sites in conductors for wiring", "The resistivity of foreign atoms between the sites of Al3Sc", "The resistivity of Cl in place of an atom in conductors for wiring", "The resistivity of foreign atoms on the Sc site of Al3Sc", "The resistivity of foreign atoms on the Al site of Al3Sc"], "structures, in r²SCAN": {"crystal": {"primitive vectors, Å": [[4.0871, 0.0, 0.0], [0.0, 4.0871, 0.0], [0.0, 0.0, 4.0871]], "atoms, Å": ["Sc 0 0 0", "Al 0 2.0435 2.0435", "Al 2.0435 0 2.0435", "Al 2.0435 2.0435 0"], "supercell, in primitive vectors": [[3, 0, 3], [0, 3, 3], [-3, 0, 3]]}, "Cl begun between the sites, with a host atom displaced": {"place in the crystal, Å": [1.363, 3.114, 2.044], "nearest atoms, from there": ["Cl 0 0 0", "Al 0.808 2.079 0", "Al -1.852 -1.304 0", "Sc -1.35 0.99 2.015", "Sc -1.35 0.99 -2.015", "Al 0.734 -1.19 -2.26", "Al 0.734 -1.19 2.26", "Al 2.798 -1.093 0", "Al 0.645 -3.107 0", "Al -1.56 3.124 0", "Sc 2.742 1.015 -2.039", "Sc 2.742 1.015 2.039", "Al -3.468 0.98 0", "Al 0.668 3.096 2.296", "Al 0.668 3.096 -2.296", "Sc -1.392 -3.157 -2.063", "Sc -1.392 -3.157 2.063", "Al -3.447 -1.07 2.107", "Al -3.447 -1.07 -2.107", "Al 0.688 0.953 4.094", "Al 0.688 0.953 -4.094", "Al 3.08 3.103 0", "Al -1.376 -1.078 4.091", "Al -1.376 -1.078 -4.091", "Sc 2.724 -3.118 -2.04", "Sc 2.724 -3.118 2.04", "Al -3.5 -3.288 0"]}, "Cl on the Sc site": {"place in the crystal, Å": [0.0, 0.0, 0.0], "nearest atoms, from there": ["Cl 0 0 0", "Al -2.019 -2.019 0", "Al 0 2.019 2.019", "Al 2.019 0 2.019", "Al 2.019 2.019 0", "Al 0 2.019 -2.019", "Al 2.019 0 -2.019", "Al 0 -2.019 -2.019", "Al 0 -2.019 2.019", "Al 2.019 -2.019 0", "Al -2.019 0 -2.019", "Al -2.019 0 2.019", "Al -2.019 2.019 0", "Sc 4.116 0 0", "Sc 0 0 4.116", "Sc 0 0 -4.116", "Sc 0 4.116 0", "Sc 0 -4.116 0", "Sc -4.116 0 0"]}, "Cl on the Al site": {"place in the crystal, Å": [0.0, 2.044, 2.044], "nearest atoms, from there": ["Cl 0.364 0 0", "Sc 0.003 -2.002 -2.002", "Sc 0.003 -2.002 2.002", "Sc 0.003 2.002 2.002", "Sc 0.003 2.002 -2.002", "Al -2.118 0 2.078", "Al -2.118 -2.078 0", "Al -2.118 0 -2.078", "Al -2.118 2.078 0", "Al 2.163 -2.17 0", "Al 2.163 0 -2.17", "Al 2.163 0 2.17", "Al 2.163 2.17 0", "Al -0.004 0 4.057", "Al -0.004 0 -4.057", "Al -0.004 4.057 0", "Al -0.004 -4.057 0", "Al 4.079 0 0", "Al -4.122 0 0", "Al -2.047 -2.05 4.079", "Al -2.047 2.05 -4.079", "Al -2.047 -4.079 -2.05", "Al -2.047 -4.079 2.05", "Al -2.047 -2.05 -4.079", "Al -2.047 4.079 -2.05", "Al -2.047 2.05 4.079", "Al -2.047 4.079 2.05"]}}, "run_times": ["r²SCAN relaxation of the perfect crystal in our DFT code (4 atoms): 6 s on 8 vCPUs (AMD EPYC).", "r²SCAN relaxations from several starts, without symmetry, in our DFT code, 3 runs (64 to 65 atoms): 355 to 1,314 s each on 16 vCPUs (AMD EPYC).", "r²SCAN relaxation in our DFT code, 4 runs (216 to 217 atoms): 62 to 696 s each on 16 vCPUs (AMD EPYC).", "r²SCAN search for lower electronic states in our DFT code, 3 runs (64 to 65 atoms): 238 to 277 s each on 16 vCPUs (AMD EPYC, Intel Xeon).", "PBEsol stresses of the perfect crystal, for its volume, in our DFT code (4 atoms): 9 s on 8 vCPUs (AMD EPYC).", "PBEsol search for lower electronic states in our DFT code, 3 runs (64 to 65 atoms): 67 to 114 s each on 16 vCPUs (AMD EPYC).", "RPBE stresses of the perfect crystal, for its volume, in our DFT code (4 atoms): 8 s on 8 vCPUs (AMD EPYC).", "RPBE search for lower electronic states in our DFT code, 3 runs (64 to 65 atoms): 68 to 137 s each on 16 vCPUs (AMD EPYC).", "r²SCAN residual resistivity in our DFT code, 8 runs (64 to 217 atoms): 37 to 508 s each on 16 vCPUs (AMD EPYC).", "PBEsol residual resistivity in our DFT code, 3 runs (216 to 217 atoms): 157 to 354 s each on 16 vCPUs (AMD EPYC).", "RPBE residual resistivity in our DFT code, in which at least one calculation stopped for want of memory: 282 s on 16 vCPUs (AMD EPYC).", "RPBE residual resistivity in our DFT code (217 atoms): 21 s on one H200.", "LAK stresses of the perfect crystal, for its volume, in our DFT code (4 atoms): 9 s on 8 vCPUs (AMD EPYC).", "LAK residual resistivity in our DFT code, 3 runs (216 to 217 atoms): 220 to 501 s each on 16 vCPUs (AMD EPYC).", "r²SCAN single point on the perfect supercell in our DFT code, 2 runs (64 to 216 atoms): 6 to 13 s each on 16 vCPUs (AMD EPYC).", "PBEsol single point on the perfect supercell in our DFT code (216 atoms): 13 s on 16 vCPUs (AMD EPYC).", "RPBE single point on the perfect supercell in our DFT code (216 atoms): 12 s on 16 vCPUs (AMD EPYC).", "r²SCAN stresses of the perfect crystal, for its volume, in our DFT code (4 atoms): 10 s on 8 vCPUs (AMD EPYC).", "RPBE residual resistivity in our DFT code, 2 runs (216 atoms): 187 to 280 s each on 16 vCPUs (AMD EPYC)."]}